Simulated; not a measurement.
{"formula": "La2Au2Bi", "space_group": "P4/mbm", "property": "Bader charges", "method": {"name": "r²SCAN+rVV10, with Bader's analysis of the density", "program": "our DFT code", "known_error": "In our tests on over 100 crystals, our DFT code's and VASP's mean charges of an element differed by 0.01 e in the median, and by about 0.3 e at most, in perchlorates, where our DFT code's match a calculation with all the electrons."}, "notes": ["A Bader charge is not an oxidation state: in a salt it's usually smaller, and in an alloy it also counts how the atoms share the space.", "Our own script averages the atoms' charges, and gives any maximum of the density on a bond between two like atoms of a non-metal or metalloid to those atoms.", "Electrons between the atoms, as in an electride, count as an atom's unless the density has a maximum there.", "The values leave out spin–orbit coupling."], "structure": {"cell": {"a": 8.055, "c": 4.179}, "sites": [["La", "4g", 0.1747, 0.6747, 0], ["Au", "4h", 0.377, 0.877, 0.5], ["Bi", "2b", 0, 0, 0.5]], "relaxed_in": "r²SCAN+rVV10", "starting_structure": "a calculated one from the Open Quantum Materials Database"}, "values": {"mean_charges_e": {"La": 1.56, "Au": -1.22, "Bi": -0.68}, "mean_basin_volumes_Å3": {"La": 22.6, "Au": 27.8, "Bi": 34.7}}, "ground_state": {"method": "r²SCAN+rVV10", "program": "our DFT code", "energy_above_hull_meV_per_atom": 89, "magnetic_order": "none"}, "run_times": {"this_property": ["Our DFT code, r²SCAN+rVV10 single point with Bader charges (10 atoms, 350 k-points): 39 s on 4 vCPUs (AMD EPYC)."]}}